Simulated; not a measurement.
{"material": "VGe₂ on ZnTe(001)", "family": "metallic compounds on III–V and II–VI semiconductors", "design": {"semiconductor": "ZnTe", "face": "(001)", "contact": "VGe2"}, "name": "VGe₂ on ZnTe(001)", "semiconductor": "ZnTe", "semiconductor_face": "(001)", "contact": "VGe2", "contact_structure": "CrSi₂ type", "contact_space_group": "P6_222", "spin": "none, so any magnetic order is left out", "terminating_element": null, "segregated_element": null, "method": "Periodic cells of alternating semiconductor and contact, each with two interfaces and its own orientation of the contact, which takes the strain. The learned potential PET-MAD chose each cell's endings and arrangement. Our DFT code then relaxed all but the semiconductor's middle in r²SCAN (PAW, 480 eV). A barrier joins r²SCAN's Fermi level to the bulk's HSE06 band edges through the electrostatic potential in that middle, with spin–orbit coupling in the valence edge. It and the interface energy are means of the cell's two interfaces. The interface energy is against the bulk semiconductor and the strained contact, whose strain energy is the learned potential's, at the chemical potentials given, and against the pure element for any added atoms. A relaxation has settled once its forces are under 0.12 eV/Å and the next step promises under 0.03 eV, or once they are under 0.35 eV/Å and two steps have gained under 0.03 eV.", "check_against_measurements": {"summary": "This method failed its comparison with measurements on such contacts. Against 47 published barriers of cleanly laid contacts on III–V crystals, nearly all pure metals and two on an antimony-covered face, it was 0.30 eV off (root mean square), and 0.19 eV too low on average. The difference between two contacts on one crystal was 0.22 eV off, which is worse than the 0.17 eV of predicting none, though the difference between two semiconductors under one metal did beat that. These compounds, the ordered alloys and interface energies are unchecked. So these values are this method's, and aren't known to be a real contact's.", "properties": {}}, "notes": ["every interface is clean and at 0 K; the search lets the outer 3 to 4 Å of each crystal mix, which for a reactive metal can take up most or all of the contact, as that may be only 11 Å thick", "the search is short and can miss the lowest arrangement, and the barriers have no image lowering or band bending", "the k-mesh is shifted to leave out the zone's centre, so states at a band's very edge aren't sampled; a negative barrier means that the Fermi level lies in the band, and its size is rough", "VASP supplied the band edges' small steps from the k-mesh to the true extrema, and the spin–orbit shift", "the comparison with measurements above has no II–VI crystal; in a separate one, electron barriers on ZnS, ZnTe and CdTe were nearly 0.4 eV too low"], "caution": "Some of these results are doubtful; see the notes after them.", "electron_barrier_eV": 1.2, "hole_barrier_eV": 0.76, "hse06_band_gap_eV": 1.96, "interface_energy_J_per_m2": 0.97, "values_are": "means over the cells", "cells_without_a_result": 0, "barrier_standard_error_eV": 0.08, "barrier_standard_error_is": "from the 0.14 eV by which such a contact's cells usually scatter", "chemical_potentials_against_the_elements_eV": {"Zn": -0.57, "Te": -0.57, "V": -0.19, "Ge": -0.1}, "cells": [{"contact_face": "(10-11)", "contact_strains_percent": [6.6, -5.3], "area_angstrom2": 112.2, "formula": "Ge60Te55V38Zn48", "electron_barrier_eV": 1.11, "hole_barrier_eV": 0.85, "interface_energy_J_per_m2": 0.93, "rough_electron_barriers_at_the_semiconductors_upper_and_lower_faces_from_the_field_in_its_middle_eV": [0.94, 1.28], "k_mesh": [4, 2, 1], "largest_force_eV_per_angstrom": 0.098, "relaxation_settled": true, "thickest_mixed_layer_angstrom": 0.0, "contact_atoms": 98, "contact_atoms_over_3.6_angstrom_from_the_semiconductors": 66, "structure_from_the_learned_potential": {"lattice_angstrom": [[-8.647, 0.0, 0.0], [-4.324, -12.971, 0.0], [3.247, 4.42, 39.777]], "species": ["Ge", "Ge", "Ge", "Ge", "Ge", "Ge", "Ge", "Ge", "Ge", "Ge", "Ge", "Ge", "V", "V", "V", "Ge", "Ge", "Ge", "V", "V", "V", "Ge", "V", "V", "V", "Ge", "Ge", "V", "Te", "Te", "Te", "Te", "Te", "Te", "Te", "Zn", "Zn", "Zn", "Zn", "Zn", "Zn", "Te", "Te", "Te", "Te", "Te", "Te", "Zn", "Zn", "Zn", "Zn", "Zn", "Zn", "Te", "Te", "Te", "Te", "Te", "Te", "Zn", "Zn", "Zn", "Zn", "Zn", "Zn", "Te", "Te", "Te", "Te", "Te", "Te", "Zn", "Zn", "Zn", "Zn", "Zn", "Zn", "Te", "Te", "Te", "Te", "Te", "Te", "Zn", "Zn", "Zn", "Zn", "Zn", "Zn", "Te", "Te", "Te", "Te", "Te", "Te", "Zn", "Zn", "Zn", "Zn", "Zn", "Zn", "Te", "Te", "Te", "Te", "Te", "Te", "Zn", "Zn", "Zn", "Zn", "Zn", "Zn", "Te", "Te", "Te", "Te", "Te", "Te", "Zn", "Zn", "Zn", "Zn", "Zn", "Zn", "Te", "Te", "Te", "Te", "Te", "Ge", "Te", "V", "Ge", "Ge", "V", "V", "V", "Ge", "Ge", "V", "Ge", "V", "V", "Ge", "V", "V", "V", "Ge", "Ge", "Ge", "Ge", "Ge", "Ge", "Ge", "Ge", "Ge", "Ge", "Ge", "V", "V", "V", "Ge", "Ge", "Ge", "V", "V", "V", "Ge", "Ge", "Ge", "V", "V", "V", "Ge", "Ge", "Ge", "Ge", "Ge", "Ge", "Ge", "Ge", "Ge", "Ge", "Ge", "Ge", "V", "V", "V", "Ge", "Ge", "Ge", "V", "V", "V", "Ge", "Ge", "Ge", "V", "V", "V"], "cartesian_positions_angstrom": [[-3.902, -5.768, -17.705], [-5.382, -10.097, -17.694], [-2.458, -1.504, -17.62], [-8.666, -12.762, -17.166], [-7.304, -8.415, -17.168], [-5.772, -4.115, -17.118], [-9.9, -7.789, -17.13], [-11.288, -12.037, -17.095], [-8.447, -3.408, -17.042], [-5.294, -12.413, -16.462], [-3.793, -8.161, -16.423], [-2.376, -3.795, -16.094], [-5.875, -6.496, -16.032], [-7.397, -10.798, -16.025], [-4.42, -2.141, -15.958], [-8.447, -5.704, -15.868], [-6.873, -1.467, -15.84], [-9.954, -10.054, -15.685], [-2.373, -6.225, -15.584], [-0.789, -1.765, -15.43], [-3.844, -10.541, -15.43], [-5.925, -9.075, -14.9], [-8.322, -8.242, -14.891], [-9.535, -12.565, -14.877], [-6.74, -3.943, -14.861], [-2.749, -0.309, -14.818], [-4.353, -4.849, -14.675], [-4.23, -7.426, -13.969], [-12.186, -12.788, -13.901], [-6.8, -6.38, -13.469], [-10.253, -7.138, -13.314], [-4.748, -1.864, -13.204], [-8.913, -3.188, -13.145], [-8.507, -10.536, -13.073], [-4.066, -9.847, -12.732], [-2.432, -2.238, -11.67], [-6.877, -2.304, -11.59], [-6.335, -10.696, -11.488], [-10.6, -10.63, -11.31], [-3.012, -6.537, -11.168], [-5.419, -6.589, -11.204], [-2.124, -0.023, -10.161], [-6.499, -0.022, -10.097], [-6.46, -4.373, -9.971], [-2.273, -4.286, -9.962], [-6.453, -8.638, -9.831], [-10.756, -8.589, -9.688], [-4.304, -0.005, -8.537], [-8.643, -0.03, -8.497], [-8.67, -4.33, -8.486], [-4.365, -4.252, -8.353], [-4.325, -8.704, -8.273], [-8.57, -8.598, -8.259], [-8.644, -6.413, -6.847], [-8.648, -2.169, -6.933], [-4.33, -6.462, -6.86], [-4.324, -2.089, -6.887], [-8.636, -10.854, -6.903], [-4.33, -10.902, -6.866], [-6.486, -10.809, -5.35], [-6.486, -6.486, -5.35], [-10.809, -10.809, -5.35], [-2.162, -6.486, -5.35], [-2.162, -2.162, -5.35], [-6.486, -2.162, -5.35], [-6.486, -8.647, -3.822], [-6.486, -4.324, -3.822], [-10.809, -8.647, -3.822], [-2.162, -4.324, -3.822], [-2.162, 0.0, -3.822], [-6.486, 0.0, -3.822], [-4.324, -12.971, -2.293], [-4.324, -8.647, -2.293], [-8.647, -12.971, -2.293], [-8.647, -8.647, -2.293], [-8.647, -4.324, -2.293], [-4.324, -4.324, -2.293], [-4.324, -10.809, -0.764], [-4.324, -6.486, -0.764], [-8.647, -10.809, -0.764], [-8.647, -6.486, -0.764], [-8.647, -2.162, -0.764], [-4.324, -2.162, -0.764], [-6.486, -2.162, 0.764], [-10.809, -10.809, 0.764], [-2.162, -2.162, 0.764], [-6.486, -10.809, 0.764], [-6.486, -6.486, 0.764], [-2.162, -6.486, 0.764], [-6.486, 0.0, 2.293], [-10.809, -8.647, 2.293], [-2.162, 0.0, 2.293], [-6.486, -8.647, 2.293], [-6.486, -4.324, 2.293], [-2.162, -4.324, 2.293], [-4.324, -4.324, 3.822], [-8.647, -12.971, 3.822], [-8.647, -4.324, 3.822], [-4.324, -12.971, 3.822], [-4.324, -8.647, 3.822], [-8.647, -8.647, 3.822], [-4.324, -2.162, 5.35], [-8.647, -10.809, 5.35], [-8.647, -2.162, 5.35], [-4.324, -10.809, 5.35], [-4.324, -6.486, 5.35], [-8.647, -6.486, 5.35], [-10.818, -6.383, 6.845], [-2.169, -2.169, 6.84], [-6.489, -6.47, 6.882], [-6.47, -2.185, 6.893], [-10.792, -10.907, 6.876], [-6.496, -10.826, 6.861], [-10.911, -8.62, 8.241], [-2.046, -0.041, 8.368], [-6.729, -8.653, 8.401], [-2.128, -4.254, 8.47], [-6.5, -4.334, 8.485], [-6.252, -0.068, 8.504], [-4.457, -8.789, 9.647], [-8.496, -0.346, 9.865], [-4.298, -4.292, 9.96], [-8.928, -8.409, 9.94], [-8.651, -4.44, 10.089], [-8.356, -12.766, 10.125], [-4.437, -10.993, 11.072], [-4.306, -6.64, 11.14], [-9.352, -10.513, 11.46], [-8.342, -2.33, 11.644], [-9.144, -6.49, 11.729], [-2.963, -0.392, 12.285], [-4.275, -2.865, 12.312], [-11.305, -11.469, 13.122], [-7.305, -10.214, 13.343], [-5.6, -6.186, 13.424], [-2.862, -6.615, 13.448], [-1.681, -2.167, 13.484], [-4.991, -10.69, 13.606], [-3.22, -9.003, 13.59], [-0.144, -0.122, 13.981], [-6.838, -1.742, 14.008], [-9.369, -12.908, 14.024], [-8.16, -6.365, 14.236], [-9.632, -10.262, 14.302], [-10.101, -4.588, 14.278], [-6.9, -12.544, 14.623], [-4.026, -4.065, 14.653], [-5.455, -8.383, 14.738], [-6.777, -4.261, 14.72], [-7.949, -8.666, 15.333], [-10.126, -7.328, 15.561], [-8.685, -2.579, 15.582], [-2.813, -1.92, 15.636], [-11.503, -11.27, 15.676], [-3.988, -6.41, 15.709], [-5.624, -10.662, 15.932], [-5.287, -2.255, 16.099], [-8.254, -11.264, 16.3], [-6.563, -6.668, 16.356], [-9.971, -9.474, 17.018], [-7.228, -0.752, 16.955], [-8.599, -5.095, 16.802], [-2.482, -4.426, 16.781], [-3.952, -8.782, 16.86], [-1.106, -0.146, 16.829], [-5.103, -4.823, 17.443], [-6.59, -9.115, 17.59], [-3.623, -0.529, 17.579], [-8.506, -7.43, 17.993], [-9.968, -11.873, 18.034], [-7.056, -3.163, 17.861], [-2.425, -6.828, 18.029], [-3.865, -11.141, 18.079], [-0.973, -2.479, 18.04], [-5.081, -7.212, 18.603], [-6.558, -11.541, 18.621], [-3.69, -2.905, 18.521], [-11.116, -9.176, 19.252], [-8.259, -0.512, 19.232], [-9.692, -4.835, 19.165], [-8.483, -9.876, 19.223], [-5.606, -1.257, 19.196], [-6.999, -5.508, 19.194], [-3.608, -5.282, 19.786], [-5.031, -9.606, 19.824], [-2.176, -0.982, 19.803], [-8.469, -12.228, 20.382], [-5.568, -3.585, 20.334], [-7.002, -7.891, 20.347], [-9.591, -7.232, 20.38], [-11.051, -11.576, 20.437], [-8.172, -2.915, 20.318], [-3.553, -7.64, 20.944], [-5.015, -11.961, 20.95], [-2.125, -3.323, 20.962], [-6.929, -10.275, 21.498], [-4.09, -1.613, 21.495], [-5.541, -5.936, 21.526], [-9.538, -9.59, 21.577], [-6.696, -0.965, 21.542], [-8.165, -5.264, 21.5]]}, "structure_relaxed_in_r2scan": {"lattice_angstrom": [[-8.647, 0.0, 0.0], [-4.324, -12.971, 0.0], [3.286, 4.371, 39.801]], "species": ["Ge", "Ge", "Ge", "Ge", "Ge", "Ge", "Ge", "Ge", "Ge", "Ge", "Ge", "Ge", "V", "V", "V", "Ge", "Ge", "Ge", "V", "V", "V", "Ge", "V", "V", "V", "Ge", "Ge", "V", "Te", "Te", "Te", "Te", "Te", "Te", "Te", "Zn", "Zn", "Zn", "Zn", "Zn", "Zn", "Te", "Te", "Te", "Te", "Te", "Te", "Zn", "Zn", "Zn", "Zn", "Zn", "Zn", "Te", "Te", "Te", "Te", "Te", "Te", "Zn", "Zn", "Zn", "Zn", "Zn", "Zn", "Te", "Te", "Te", "Te", "Te", "Te", "Zn", "Zn", "Zn", "Zn", "Zn", "Zn", "Te", "Te", "Te", "Te", "Te", "Te", "Zn", "Zn", "Zn", "Zn", "Zn", "Zn", "Te", "Te", "Te", "Te", "Te", "Te", "Zn", "Zn", "Zn", "Zn", "Zn", "Zn", "Te", "Te", "Te", "Te", "Te", "Te", "Zn", "Zn", "Zn", "Zn", "Zn", "Zn", "Te", "Te", "Te", "Te", "Te", "Te", "Zn", "Zn", "Zn", "Zn", "Zn", "Zn", "Te", "Te", "Te", "Te", "Te", "Ge", "Te", "V", "Ge", "Ge", "V", "V", "V", "Ge", "Ge", "V", "Ge", "V", "V", "Ge", "V", "V", "V", "Ge", "Ge", "Ge", "Ge", "Ge", "Ge", "Ge", "Ge", "Ge", "Ge", "Ge", "V", "V", "V", "Ge", "Ge", "Ge", "V", "V", "V", "Ge", "Ge", "Ge", "V", "V", "V", "Ge", "Ge", "Ge", "Ge", "Ge", "Ge", "Ge", "Ge", "Ge", "Ge", "Ge", "Ge", "V", "V", "V", "Ge", "Ge", "Ge", "V", "V", "V", "Ge", "Ge", "Ge", "V", "V", "V"], "cartesian_positions_angstrom": [[-3.902, -5.736, -17.704], [-5.423, -10.076, -17.726], [-2.493, -1.5, -17.683], [-8.681, -12.787, -17.217], [-7.322, -8.414, -17.2], [-5.774, -4.1, -17.175], [-9.907, -7.779, -17.156], [-11.264, -12.009, -17.116], [-8.447, -3.418, -17.13], [-5.296, -12.4, -16.532], [-3.823, -8.135, -16.4], [-2.316, -3.781, -16.119], [-5.908, -6.489, -16.087], [-7.422, -10.797, -16.067], [-4.43, -2.144, -15.978], [-8.488, -5.69, -15.884], [-6.873, -1.468, -15.843], [-9.952, -10.057, -15.642], [-2.383, -6.192, -15.598], [-0.779, -1.754, -15.5], [-3.881, -10.528, -15.47], [-5.953, -9.04, -14.897], [-8.353, -8.227, -14.942], [-9.455, -12.525, -14.92], [-6.776, -3.962, -14.94], [-2.73, -0.306, -14.885], [-4.376, -4.8, -14.745], [-4.286, -7.44, -13.937], [-12.148, -12.74, -13.935], [-6.827, -6.339, -13.499], [-10.299, -7.133, -13.337], [-4.627, -1.827, -13.167], [-8.869, -3.098, -13.168], [-8.537, -10.52, -13.014], [-4.109, -9.862, -12.723], [-2.4, -2.263, -11.648], [-6.796, -2.283, -11.63], [-6.367, -10.715, -11.475], [-10.614, -10.632, -11.299], [-3.017, -6.577, -11.184], [-5.427, -6.619, -11.266], [-2.105, -0.04, -10.128], [-6.51, -0.026, -10.069], [-6.446, -4.379, -10.0], [-2.261, -4.325, -9.964], [-6.475, -8.633, -9.832], [-10.772, -8.596, -9.659], [-4.305, -0.016, -8.554], [-8.637, -0.034, -8.479], [-8.648, -4.342, -8.515], [-4.367, -4.257, -8.371], [-4.352, -8.708, -8.275], [-8.578, -8.602, -8.252], [-8.641, -6.412, -6.839], [-8.646, -2.187, -6.925], [-4.333, -6.46, -6.855], [-4.321, -2.101, -6.882], [-8.634, -10.863, -6.897], [-4.332, -10.897, -6.848], [-6.486, -10.809, -5.35], [-6.486, -6.486, -5.35], [-10.809, -10.809, -5.35], [-2.162, -6.486, -5.35], [-2.162, -2.162, -5.35], [-6.486, -2.162, -5.35], [-6.486, -8.647, -3.822], [-6.486, -4.324, -3.822], [-10.809, -8.647, -3.822], [-2.162, -4.324, -3.822], [-2.162, 0.0, -3.822], [-6.486, 0.0, -3.822], [-4.324, -12.971, -2.293], [-4.324, -8.647, -2.293], [-8.647, -12.971, -2.293], [-8.647, -8.647, -2.293], [-8.647, -4.324, -2.293], [-4.324, -4.324, -2.293], [-4.324, -10.809, -0.764], [-4.324, -6.486, -0.764], [-8.647, -10.809, -0.764], [-8.647, -6.486, -0.764], [-8.647, -2.162, -0.764], [-4.324, -2.162, -0.764], [-6.486, -2.162, 0.764], [-10.809, -10.809, 0.764], [-2.162, -2.162, 0.764], [-6.486, -10.809, 0.764], [-6.486, -6.486, 0.764], [-2.162, -6.486, 0.764], [-6.486, 0.0, 2.293], [-10.809, -8.647, 2.293], [-2.162, 0.0, 2.293], [-6.486, -8.647, 2.293], [-6.486, -4.324, 2.293], [-2.162, -4.324, 2.293], [-4.324, -4.324, 3.822], [-8.647, -12.971, 3.822], [-8.647, -4.324, 3.822], [-4.324, -12.971, 3.822], [-4.324, -8.647, 3.822], [-8.647, -8.647, 3.822], [-4.324, -2.162, 5.35], [-8.647, -10.809, 5.35], [-8.647, -2.162, 5.35], [-4.324, -10.809, 5.35], [-4.324, -6.486, 5.35], [-8.647, -6.486, 5.35], [-10.816, -6.384, 6.854], [-2.171, -2.149, 6.848], [-6.489, -6.456, 6.896], [-6.474, -2.177, 6.9], [-10.792, -10.894, 6.89], [-6.494, -10.807, 6.865], [-10.891, -8.612, 8.26], [-2.057, -0.012, 8.375], [-6.717, -8.638, 8.402], [-2.132, -4.246, 8.46], [-6.53, -4.317, 8.49], [-6.24, -0.058, 8.497], [-4.444, -8.774, 9.66], [-8.493, -0.299, 9.846], [-4.305, -4.3, 9.939], [-8.905, -8.372, 9.965], [-8.68, -4.376, 10.128], [-8.357, -12.734, 10.157], [-4.362, -10.952, 11.084], [-4.398, -6.617, 11.145], [-9.232, -10.494, 11.483], [-8.344, -2.24, 11.661], [-9.209, -6.445, 11.724], [-2.994, -0.501, 12.243], [-4.303, -2.86, 12.283], [-11.253, -11.584, 13.06], [-7.189, -10.257, 13.368], [-5.596, -6.175, 13.472], [-2.984, -6.462, 13.48], [-1.693, -2.176, 13.509], [-4.86, -10.748, 13.628], [-3.017, -8.975, 14.023], [-0.095, -0.196, 14.16], [-6.852, -1.789, 14.158], [-9.389, -13.027, 14.166], [-8.158, -6.328, 14.212], [-9.555, -10.519, 14.297], [-10.02, -4.591, 14.276], [-6.887, -12.594, 14.578], [-3.936, -4.117, 14.587], [-5.489, -8.384, 14.742], [-6.821, -4.26, 14.782], [-8.053, -8.659, 15.193], [-10.106, -7.104, 15.618], [-8.752, -2.676, 15.635], [-2.786, -1.945, 15.678], [-11.547, -11.366, 15.639], [-4.03, -6.376, 15.772], [-5.591, -10.672, 15.912], [-5.242, -2.384, 16.164], [-8.129, -11.266, 16.35], [-6.584, -6.711, 16.356], [-9.987, -9.511, 16.808], [-7.234, -0.824, 16.807], [-8.575, -5.106, 16.758], [-2.475, -4.417, 16.768], [-3.899, -8.779, 16.782], [-1.089, -0.152, 16.809], [-5.136, -4.825, 17.49], [-6.628, -9.136, 17.524], [-3.641, -0.54, 17.623], [-8.535, -7.464, 17.976], [-9.999, -11.899, 17.943], [-7.083, -3.182, 17.908], [-2.457, -6.826, 17.999], [-3.896, -11.155, 18.02], [-1.047, -2.49, 18.027], [-5.094, -7.244, 18.605], [-6.54, -11.557, 18.607], [-3.696, -2.937, 18.554], [-11.105, -9.188, 19.164], [-8.243, -0.542, 19.159], [-9.693, -4.851, 19.151], [-8.5, -9.905, 19.192], [-5.609, -1.272, 19.198], [-7.04, -5.555, 19.215], [-3.632, -5.312, 19.787], [-5.025, -9.63, 19.79], [-2.16, -1.012, 19.816], [-8.443, -12.274, 20.294], [-5.598, -3.617, 20.3], [-7.028, -7.937, 20.304], [-9.594, -7.263, 20.371], [-11.034, -11.592, 20.363], [-8.178, -2.929, 20.334], [-3.547, -7.671, 20.915], [-4.988, -11.992, 20.914], [-2.103, -3.343, 20.969], [-6.936, -10.305, 21.486], [-4.112, -1.646, 21.513], [-5.57, -5.974, 21.561], [-9.559, -9.636, 21.574], [-6.71, -0.972, 21.533], [-8.216, -5.294, 21.528]]}}, {"contact_face": "(10-11)", "contact_strains_percent": [6.6, -5.3], "area_angstrom2": 112.2, "formula": "Ge60Te54V37Zn48", "electron_barrier_eV": 1.15, "hole_barrier_eV": 0.81, "interface_energy_J_per_m2": 1.04, "depth_of_the_deepest_atom_whose_bonding_differs_from_the_bulks_angstrom": 3.5, "k_mesh": [4, 2, 1], "largest_force_eV_per_angstrom": 0.069, "relaxation_settled": true, "thickest_mixed_layer_angstrom": 0.0, "contact_atoms": 97, "contact_atoms_over_3.6_angstrom_from_the_semiconductors": 65, "structure_from_the_learned_potential": {"lattice_angstrom": [[-8.647, 0.0, 0.0], [-4.324, -12.971, 0.0], [-5.27, -5.223, 39.307]], "species": ["Ge", "Ge", "Ge", "Ge", "Ge", "Ge", "Ge", "Ge", "Ge", "Ge", "Ge", "Ge", "V", "V", "V", "Ge", "Ge", "Ge", "V", "V", "V", "V", "V", "V", "Ge", "Ge", "Ge", "Te", "Te", "Te", "Te", "Te", "Te", "Zn", "Zn", "Zn", "Zn", "Zn", "Zn", "Te", "Te", "Te", "Te", "Te", "Te", "Zn", "Zn", "Zn", "Zn", "Zn", "Zn", "Te", "Te", "Te", "Te", "Te", "Te", "Zn", "Zn", "Zn", "Zn", "Zn", "Zn", "Te", "Te", "Te", "Te", "Te", "Te", "Zn", "Zn", "Zn", "Zn", "Zn", "Zn", "Te", "Te", "Te", "Te", "Te", "Te", "Zn", "Zn", "Zn", "Zn", "Zn", "Zn", "Te", "Te", "Te", "Te", "Te", "Te", "Zn", "Zn", "Zn", "Zn", "Zn", "Zn", "Te", "Te", "Te", "Te", "Te", "Te", "Zn", "Zn", "Zn", "Zn", "Zn", "Zn", "Te", "Te", "Te", "Te", "Te", "Te", "Zn", "Zn", "Zn", "Zn", "Zn", "Zn", "Te", "Te", "Te", "Te", "Te", "Te", "V", "Ge", "Ge", "Ge", "V", "V", "V", "V", "V", "V", "Ge", "Ge", "Ge", "V", "V", "V", "Ge", "Ge", "Ge", "Ge", "Ge", "Ge", "Ge", "Ge", "Ge", "Ge", "Ge", "Ge", "V", "V", "V", "Ge", "Ge", "Ge", "V", "V", "V", "Ge", "Ge", "Ge", "V", "V", "V", "Ge", "Ge", "Ge", "Ge", "Ge", "Ge", "Ge", "Ge", "Ge", "Ge", "Ge", "Ge", "V", "V", "V", "Ge", "Ge", "Ge", "V", "V", "V", "Ge", "Ge", "Ge", "V", "V", "V"], "cartesian_positions_angstrom": [[-9.628, -9.743, -17.62], [-3.845, -1.109, -17.607], [-2.414, -5.436, -17.6], [-3.522, -9.288, -17.034], [-6.368, -0.638, -17.026], [-4.94, -4.969, -17.002], [-9.033, -1.346, -16.959], [-7.604, -5.669, -16.956], [-6.184, -10.008, -16.939], [-9.557, -7.329, -16.294], [-2.339, -3.024, -16.279], [-8.13, -11.678, -16.282], [-10.823, -11.274, -15.927], [-5.033, -2.631, -15.909], [-3.631, -6.976, -15.872], [-7.652, -3.242, -15.635], [-6.256, -7.56, -15.623], [-4.778, -11.879, -15.609], [-8.15, -9.309, -15.446], [-2.313, -0.669, -15.44], [-9.533, -4.986, -15.429], [-7.272, -0.818, -14.758], [-4.439, -9.447, -14.745], [-5.849, -5.151, -14.715], [-10.528, -9.045, -14.587], [-3.276, -4.74, -14.529], [-4.688, -0.435, -14.479], [-0.864, -1.533, -13.296], [-6.766, -10.19, -13.303], [-11.663, -11.429, -13.301], [-5.85, -2.816, -13.26], [-8.193, -5.842, -13.233], [-4.477, -7.118, -13.162], [-8.872, -8.423, -12.777], [-1.56, -4.056, -12.774], [-7.234, -12.842, -12.765], [-2.623, -6.676, -11.222], [-6.375, -2.221, -10.623], [-6.528, -10.662, -10.599], [-10.243, -8.918, -10.547], [-2.221, -4.348, -10.139], [-10.865, -12.785, -10.018], [-2.377, -0.139, -10.016], [-6.245, -8.289, -9.897], [-6.539, -4.619, -9.961], [-8.554, -8.57, -8.525], [-8.696, -4.386, -8.479], [-8.669, -0.106, -8.516], [-4.419, -4.262, -8.483], [-8.813, -12.92, -8.357], [-4.592, -8.655, -8.019], [-8.673, -6.495, -6.888], [-8.682, -2.21, -6.931], [-4.278, -6.392, -6.847], [-4.331, -2.151, -6.895], [-8.646, -10.728, -6.906], [-4.317, -10.922, -6.883], [-6.486, -10.809, -5.35], [-6.486, -6.486, -5.35], [-10.809, -10.809, -5.35], [-2.162, -6.486, -5.35], [-2.162, -2.162, -5.35], [-6.486, -2.162, -5.35], [-6.486, -8.647, -3.822], [-6.486, -4.324, -3.822], [-10.809, -8.647, -3.822], [-2.162, -4.324, -3.822], [-2.162, 0.0, -3.822], [-6.486, 0.0, -3.822], [-4.324, -12.971, -2.293], [-4.324, -8.647, -2.293], [-8.647, -12.971, -2.293], [-8.647, -8.647, -2.293], [-8.647, -4.324, -2.293], [-4.324, -4.324, -2.293], [-4.324, -10.809, -0.764], [-4.324, -6.486, -0.764], [-8.647, -10.809, -0.764], [-8.647, -6.486, -0.764], [-8.647, -2.162, -0.764], [-4.324, -2.162, -0.764], [-6.486, -2.162, 0.764], [-10.809, -10.809, 0.764], [-2.162, -2.162, 0.764], [-6.486, -10.809, 0.764], [-6.486, -6.486, 0.764], [-2.162, -6.486, 0.764], [-6.486, 0.0, 2.293], [-10.809, -8.647, 2.293], [-2.162, 0.0, 2.293], [-6.486, -8.647, 2.293], [-6.486, -4.324, 2.293], [-2.162, -4.324, 2.293], [-4.324, -4.324, 3.822], [-8.647, -12.971, 3.822], [-8.647, -4.324, 3.822], [-4.324, -12.971, 3.822], [-4.324, -8.647, 3.822], [-8.647, -8.647, 3.822], [-4.324, -2.162, 5.35], [-8.647, -10.809, 5.35], [-8.647, -2.162, 5.35], [-4.324, -10.809, 5.35], [-4.324, -6.486, 5.35], [-8.647, -6.486, 5.35], [-10.799, -6.431, 6.857], [-2.178, -2.26, 6.884], [-6.489, -6.529, 6.844], [-6.479, -2.089, 6.868], [-10.83, -10.761, 6.922], [-6.477, -10.835, 6.84], [-6.288, -4.321, 8.305], [-6.602, -13.006, 8.343], [-6.352, -8.7, 8.379], [-10.806, -8.545, 8.452], [-2.119, -4.367, 8.495], [-6.696, 0.02, 8.514], [-8.387, -4.533, 9.806], [-8.513, -8.572, 9.806], [-8.774, -12.726, 9.831], [-4.45, -5.252, 10.041], [-4.27, -7.93, 10.084], [-0.268, -0.23, 10.087], [-9.408, -10.466, 11.431], [-7.328, -6.608, 11.441], [-8.654, -2.473, 11.495], [-5.626, -11.249, 11.59], [-3.763, -1.589, 11.67], [-2.102, -5.721, 11.797], [-4.645, -6.634, 12.287], [-3.143, -8.558, 12.89], [-4.598, -4.197, 12.999], [-10.36, -12.891, 13.054], [-7.855, -12.011, 13.098], [-2.12, -3.288, 13.161], [-9.309, -7.614, 13.181], [-5.109, -9.956, 13.78], [-7.972, -1.331, 13.812], [-6.575, -5.669, 13.833], [-7.643, -9.447, 13.912], [-1.88, -0.796, 14.03], [-9.092, -5.101, 14.12], [-10.198, -10.194, 14.175], [-4.453, -1.613, 14.291], [-3.04, -5.898, 14.304], [-6.487, -3.269, 14.552], [-12.26, -11.889, 14.54], [-5.084, -7.589, 14.665], [-8.867, -12.172, 15.354], [-6.236, -11.496, 15.355], [-7.682, -7.213, 15.386], [-10.327, -7.86, 15.381], [-9.107, -2.842, 15.4], [-3.09, -3.527, 15.424], [-3.508, -9.576, 15.92], [-6.398, -0.896, 15.945], [-4.982, -5.204, 15.981], [-6.142, -9.135, 16.518], [-7.592, -4.818, 16.535], [-0.372, -0.479, 16.514], [-10.196, -5.474, 16.547], [-2.996, -1.125, 16.501], [-8.753, -9.787, 16.462], [-3.529, -7.181, 17.078], [-4.958, -2.849, 17.118], [-10.712, -11.498, 17.094], [-6.123, -6.773, 17.672], [-7.553, -2.446, 17.658], [-4.671, -11.098, 17.648], [-8.722, -7.435, 17.708], [-1.513, -3.105, 17.712], [-7.271, -11.749, 17.696], [-10.662, -9.153, 18.212], [-3.468, -4.828, 18.24], [-4.903, -0.495, 18.227], [-7.26, -9.403, 18.836], [-8.692, -5.076, 18.854], [-1.494, -0.748, 18.834], [-4.596, -8.706, 18.838], [-6.046, -4.375, 18.857], [-7.484, -0.05, 18.845], [-10.609, -6.761, 19.434], [-3.413, -2.43, 19.428], [-9.169, -11.081, 19.431], [-11.828, -10.654, 19.993], [-4.622, -6.336, 19.997], [-6.073, -2.007, 20.002], [-7.22, -7.024, 20.058], [-8.668, -2.684, 20.049], [-5.782, -11.335, 20.046], [-9.156, -8.704, 20.547], [-1.947, -4.369, 20.545], [-3.39, -0.044, 20.543], [-3.146, -8.292, 21.198], [-4.601, -3.964, 21.202], [-10.365, -12.608, 21.208], [-5.731, -8.964, 21.151], [-7.19, -4.641, 21.15], [-8.619, -0.312, 21.164]]}, "structure_relaxed_in_r2scan": {"lattice_angstrom": [[-8.647, 0.0, 0.0], [-4.324, -12.971, 0.0], [-5.275, -5.151, 39.328]], "species": ["Ge", "Ge", "Ge", "Ge", "Ge", "Ge", "Ge", "Ge", "Ge", "Ge", "Ge", "Ge", "V", "V", "V", "Ge", "Ge", "Ge", "V", "V", "V", "V", "V", "V", "Ge", "Ge", "Ge", "Te", "Te", "Te", "Te", "Te", "Te", "Zn", "Zn", "Zn", "Zn", "Zn", "Zn", "Te", "Te", "Te", "Te", "Te", "Te", "Zn", "Zn", "Zn", "Zn", "Zn", "Zn", "Te", "Te", "Te", "Te", "Te", "Te", "Zn", "Zn", "Zn", "Zn", "Zn", "Zn", "Te", "Te", "Te", "Te", "Te", "Te", "Zn", "Zn", "Zn", "Zn", "Zn", "Zn", "Te", "Te", "Te", "Te", "Te", "Te", "Zn", "Zn", "Zn", "Zn", "Zn", "Zn", "Te", "Te", "Te", "Te", "Te", "Te", "Zn", "Zn", "Zn", "Zn", "Zn", "Zn", "Te", "Te", "Te", "Te", "Te", "Te", "Zn", "Zn", "Zn", "Zn", "Zn", "Zn", "Te", "Te", "Te", "Te", "Te", "Te", "Zn", "Zn", "Zn", "Zn", "Zn", "Zn", "Te", "Te", "Te", "Te", "Te", "Te", "V", "Ge", "Ge", "Ge", "V", "V", "V", "V", "V", "V", "Ge", "Ge", "Ge", "V", "V", "V", "Ge", "Ge", "Ge", "Ge", "Ge", "Ge", "Ge", "Ge", "Ge", "Ge", "Ge", "Ge", "V", "V", "V", "Ge", "Ge", "Ge", "V", "V", "V", "Ge", "Ge", "Ge", "V", "V", "V", "Ge", "Ge", "Ge", "Ge", "Ge", "Ge", "Ge", "Ge", "Ge", "Ge", "Ge", "Ge", "V", "V", "V", "Ge", "Ge", "Ge", "V", "V", "V", "Ge", "Ge", "Ge", "V", "V", "V"], "cartesian_positions_angstrom": [[-9.615, -9.808, -17.66], [-3.836, -1.183, -17.646], [-2.414, -5.505, -17.647], [-3.473, -9.324, -17.032], [-6.333, -0.675, -17.045], [-4.909, -5.0, -17.03], [-8.947, -1.375, -16.961], [-7.526, -5.706, -16.962], [-6.1, -10.022, -16.941], [-9.545, -7.36, -16.345], [-2.323, -3.048, -16.34], [-8.095, -11.698, -16.348], [-10.791, -11.328, -15.928], [-5.029, -2.677, -15.909], [-3.632, -7.014, -15.862], [-7.613, -3.283, -15.58], [-6.238, -7.584, -15.571], [-4.736, -11.904, -15.534], [-8.117, -9.318, -15.528], [-2.262, -0.672, -15.533], [-9.5, -4.999, -15.518], [-7.278, -0.839, -14.804], [-4.455, -9.456, -14.787], [-5.854, -5.151, -14.777], [-10.513, -9.086, -14.632], [-3.262, -4.752, -14.596], [-4.687, -0.43, -14.578], [-0.897, -1.549, -13.329], [-6.844, -10.18, -13.294], [-11.632, -11.386, -13.292], [-5.757, -2.762, -13.238], [-8.27, -5.833, -13.247], [-4.434, -7.078, -13.147], [-8.95, -8.414, -12.789], [-1.639, -4.039, -12.798], [-7.255, -12.829, -12.856], [-2.603, -6.663, -11.231], [-6.408, -2.188, -10.696], [-6.546, -10.611, -10.619], [-10.249, -8.896, -10.487], [-2.234, -4.339, -10.118], [-10.886, -12.771, -9.982], [-2.403, -0.087, -10.031], [-6.238, -8.257, -9.873], [-6.562, -4.577, -9.95], [-8.533, -8.546, -8.523], [-8.708, -4.367, -8.474], [-8.709, -0.098, -8.534], [-4.439, -4.25, -8.494], [-8.819, -12.909, -8.352], [-4.614, -8.648, -7.991], [-8.671, -6.482, -6.874], [-8.688, -2.19, -6.92], [-4.278, -6.375, -6.835], [-4.332, -2.143, -6.886], [-8.646, -10.719, -6.893], [-4.322, -10.92, -6.872], [-6.486, -10.809, -5.35], [-6.486, -6.486, -5.35], [-10.809, -10.809, -5.35], [-2.162, -6.486, -5.35], [-2.162, -2.162, -5.35], [-6.486, -2.162, -5.35], [-6.486, -8.647, -3.822], [-6.486, -4.324, -3.822], [-10.809, -8.647, -3.822], [-2.162, -4.324, -3.822], [-2.162, 0.0, -3.822], [-6.486, 0.0, -3.822], [-4.324, -12.971, -2.293], [-4.324, -8.647, -2.293], [-8.647, -12.971, -2.293], [-8.647, -8.647, -2.293], [-8.647, -4.324, -2.293], [-4.324, -4.324, -2.293], [-4.324, -10.809, -0.764], [-4.324, -6.486, -0.764], [-8.647, -10.809, -0.764], [-8.647, -6.486, -0.764], [-8.647, -2.162, -0.764], [-4.324, -2.162, -0.764], [-6.486, -2.162, 0.764], [-10.809, -10.809, 0.764], [-2.162, -2.162, 0.764], [-6.486, -10.809, 0.764], [-6.486, -6.486, 0.764], [-2.162, -6.486, 0.764], [-6.486, 0.0, 2.293], [-10.809, -8.647, 2.293], [-2.162, 0.0, 2.293], [-6.486, -8.647, 2.293], [-6.486, -4.324, 2.293], [-2.162, -4.324, 2.293], [-4.324, -4.324, 3.822], [-8.647, -12.971, 3.822], [-8.647, -4.324, 3.822], [-4.324, -12.971, 3.822], [-4.324, -8.647, 3.822], [-8.647, -8.647, 3.822], [-4.324, -2.162, 5.35], [-8.647, -10.809, 5.35], [-8.647, -2.162, 5.35], [-4.324, -10.809, 5.35], [-4.324, -6.486, 5.35], [-8.647, -6.486, 5.35], [-10.799, -6.43, 6.86], [-2.177, -2.235, 6.886], [-6.488, -6.538, 6.866], [-6.478, -2.076, 6.878], [-10.829, -10.758, 6.937], [-6.474, -10.826, 6.848], [-6.283, -4.318, 8.309], [-6.591, -12.992, 8.352], [-6.326, -8.703, 8.402], [-10.772, -8.532, 8.443], [-2.093, -4.354, 8.479], [-6.649, 0.026, 8.514], [-8.37, -4.542, 9.826], [-8.479, -8.583, 9.873], [-8.734, -12.716, 9.908], [-4.392, -5.231, 9.983], [-4.231, -7.902, 10.051], [-0.227, -0.245, 10.06], [-9.476, -10.49, 11.399], [-7.337, -6.594, 11.447], [-8.604, -2.468, 11.494], [-5.576, -11.356, 11.682], [-3.832, -1.7, 11.617], [-2.127, -5.68, 11.797], [-4.657, -6.588, 12.265], [-3.18, -8.576, 12.865], [-4.625, -4.174, 13.04], [-10.389, -12.915, 13.084], [-7.914, -12.019, 13.126], [-2.074, -3.278, 13.212], [-9.336, -7.564, 13.194], [-5.173, -9.944, 13.809], [-8.044, -1.322, 13.817], [-6.611, -5.661, 13.869], [-7.712, -9.452, 13.868], [-1.934, -0.816, 14.008], [-9.093, -5.099, 14.106], [-10.24, -10.194, 14.176], [-4.449, -1.656, 14.287], [-3.025, -5.925, 14.294], [-6.534, -3.261, 14.618], [-12.274, -11.875, 14.587], [-5.124, -7.558, 14.615], [-8.911, -12.2, 15.356], [-6.322, -11.512, 15.332], [-7.747, -7.225, 15.382], [-10.361, -7.878, 15.382], [-9.183, -2.844, 15.398], [-3.121, -3.563, 15.43], [-3.54, -9.565, 15.94], [-6.424, -0.898, 15.948], [-5.007, -5.224, 15.987], [-6.119, -9.156, 16.452], [-7.586, -4.831, 16.525], [-0.35, -0.483, 16.474], [-10.191, -5.472, 16.532], [-2.997, -1.136, 16.483], [-8.76, -9.79, 16.421], [-3.533, -7.17, 17.084], [-4.987, -2.849, 17.11], [-10.738, -11.503, 17.097], [-6.128, -6.776, 17.679], [-7.57, -2.445, 17.674], [-4.688, -11.097, 17.654], [-8.712, -7.435, 17.723], [-1.512, -3.11, 17.736], [-7.269, -11.749, 17.696], [-10.662, -9.149, 18.214], [-3.472, -4.827, 18.248], [-4.904, -0.493, 18.233], [-7.258, -9.403, 18.803], [-8.691, -5.077, 18.85], [-1.493, -0.748, 18.814], [-4.6, -8.692, 18.864], [-6.052, -4.37, 18.872], [-7.488, -0.042, 18.87], [-10.624, -6.762, 19.436], [-3.428, -2.435, 19.435], [-9.185, -11.085, 19.421], [-11.816, -10.649, 19.988], [-4.621, -6.335, 19.998], [-6.059, -2.011, 20.003], [-7.193, -7.017, 20.062], [-8.638, -2.673, 20.064], [-5.757, -11.327, 20.051], [-9.137, -8.68, 20.516], [-1.92, -4.347, 20.53], [-3.373, -0.026, 20.522], [-3.152, -8.28, 21.24], [-4.599, -3.953, 21.25], [-10.369, -12.593, 21.258], [-5.736, -8.973, 21.214], [-7.18, -4.65, 21.216], [-8.618, -0.317, 21.224]]}}, {"contact_face": "(10-10)", "contact_strains_percent": [-4.0, -6.8], "area_angstrom2": 112.2, "formula": "Ge72Te54V41Zn48", "electron_barrier_eV": 1.34, "hole_barrier_eV": 0.62, "interface_energy_J_per_m2": 0.95, "k_mesh": [4, 2, 1], "largest_force_eV_per_angstrom": 0.104, "relaxation_settled": true, "thickest_mixed_layer_angstrom": 0.0, "contact_atoms": 113, "contact_atoms_over_3.6_angstrom_from_the_semiconductors": 84, "structure_from_the_learned_potential": {"lattice_angstrom": [[4.324, 4.324, 0.0], [-12.971, 12.971, 0.0], [-3.342, 4.392, 41.269]], "species": ["Ge", "Ge", "Ge", "Ge", "V", "V", "V", "V", "V", "V", "V", "V", "Ge", "Ge", "Ge", "Ge", "V", "Ge", "Ge", "Ge", "Ge", "Ge", "Ge", "Ge", "V", "V", "V", "V", "Ge", "Te", "Te", "Te", "Te", "Te", "Te", "Zn", "Zn", "Zn", "Zn", "Zn", "Zn", "Te", "Te", "Te", "Te", "Te", "Te", "Zn", "Zn", "Zn", "Zn", "Zn", "Zn", "Te", "Te", "Te", "Te", "Te", "Te", "Zn", "Zn", "Zn", "Zn", "Zn", "Zn", "Te", "Te", "Te", "Te", "Te", "Te", "Zn", "Zn", "Zn", "Zn", "Zn", "Zn", "Te", "Te", "Te", "Te", "Te", "Te", "Zn", "Zn", "Zn", "Zn", "Zn", "Zn", "Te", "Te", "Te", "Te", "Te", "Te", "Zn", "Zn", "Zn", "Zn", "Zn", "Zn", "Te", "Te", "Te", "Te", "Te", "Te", "Zn", "Zn", "Zn", "Zn", "Zn", "Zn", "Te", "Te", "Te", "Te", "Te", "Te", "Zn", "Zn", "Zn", "Zn", "Zn", "Zn", "Te", "Te", "Te", "Te", "Te", "Te", "V", "V", "V", "V", "Ge", "Ge", "Ge", "Ge", "Ge", "Ge", "Ge", "Ge", "Ge", "Ge", "Ge", "Ge", "V", "V", "V", "V", "V", "V", "V", "V", "Ge", "Ge", "Ge", "Ge", "Ge", "Ge", "Ge", "Ge", "Ge", "Ge", "Ge", "Ge", "V", "V", "V", "V", "Ge", "Ge", "Ge", "Ge", "Ge", "Ge", "Ge", "Ge", "Ge", "Ge", "Ge", "Ge", "V", "V", "V", "V", "V", "V", "V", "V", "Ge", "Ge", "Ge", "Ge", "Ge", "Ge", "Ge", "Ge", "Ge", "Ge", "Ge", "Ge", "V", "V", "V", "V", "Ge", "Ge", "Ge", "Ge", "Ge", "Ge", "Ge", "Ge"], "cartesian_positions_angstrom": [[1.105, 2.704, -17.795], [-2.02, 5.955, -17.525], [-5.311, 9.217, -17.716], [-8.546, 12.438, -17.676], [-2.737, 3.68, -17.34], [1.72, 4.979, -17.29], [-1.428, 8.276, -17.334], [-9.143, 10.144, -17.174], [-5.887, 6.878, -17.249], [-7.96, 14.73, -17.156], [-4.642, 11.479, -17.141], [0.443, 0.476, -17.077], [-3.633, 7.538, -16.361], [-0.513, 4.471, -16.188], [-10.205, 14.088, -16.009], [-6.906, 10.739, -15.97], [0.14, 6.961, -15.76], [-2.926, 9.882, -15.665], [-10.559, 11.357, -15.598], [3.198, 3.545, -15.603], [-1.464, 2.143, -15.612], [-4.275, 5.168, -15.616], [-6.179, 13.102, -15.473], [-7.431, 8.265, -15.447], [0.918, 2.664, -15.16], [-5.126, 9.085, -15.015], [-8.504, 12.55, -14.919], [-12.018, 12.954, -14.624], [1.211, 4.97, -14.258], [-4.598, 6.838, -13.25], [-8.439, 14.917, -13.067], [-4.566, 10.865, -13.009], [-0.123, 6.921, -12.975], [-8.573, 10.892, -12.858], [0.195, 1.768, -12.764], [-2.447, 6.591, -11.629], [-2.348, 10.821, -11.586], [-10.506, 15.041, -11.43], [2.123, 6.496, -11.467], [-10.737, 10.753, -11.404], [-6.51, 10.838, -11.293], [-2.177, 4.417, -10.058], [-2.201, 8.679, -10.007], [2.174, 4.306, -9.991], [-6.516, 8.593, -9.926], [-10.758, 12.926, -9.86], [-6.453, 12.986, -9.804], [-0.009, 8.649, -8.474], [-0.018, 4.355, -8.465], [-4.337, 8.622, -8.425], [-12.969, 13.012, -8.407], [-8.626, 12.969, -8.324], [-8.612, 8.623, -8.331], [-8.635, 10.796, -6.84], [-8.654, 15.169, -6.87], [-4.32, 6.462, -6.9], [-4.321, 10.764, -6.864], [-0.012, 2.207, -6.901], [0.001, 6.502, -6.915], [-2.162, 10.809, -5.35], [-6.486, 10.809, -5.35], [2.162, 6.486, -5.35], [-2.162, 6.486, -5.35], [-6.486, 15.133, -5.35], [2.162, 2.162, -5.35], [-6.486, 8.647, -3.822], [-6.486, 12.971, -3.822], [-2.162, 4.324, -3.822], [-2.162, 8.647, -3.822], [-10.809, 12.971, -3.822], [2.162, 4.324, -3.822], [0.0, 8.647, -2.293], [-4.324, 8.647, -2.293], [4.324, 4.324, -2.293], [0.0, 4.324, -2.293], [-4.324, 12.971, -2.293], [-8.647, 12.971, -2.293], [-4.324, 6.486, -0.764], [-4.324, 10.809, -0.764], [0.0, 2.162, -0.764], [0.0, 6.486, -0.764], [-8.647, 10.809, -0.764], [-8.647, 15.133, -0.764], [2.162, 6.486, 0.764], [-2.162, 6.486, 0.764], [-6.486, 15.133, 0.764], [2.162, 2.162, 0.764], [-2.162, 10.809, 0.764], [-6.486, 10.809, 0.764], [-2.162, 4.324, 2.293], [-2.162, 8.647, 2.293], [-10.809, 12.971, 2.293], [2.162, 4.324, 2.293], [-6.486, 8.647, 2.293], [-6.486, 12.971, 2.293], [4.324, 4.324, 3.822], [0.0, 4.324, 3.822], [-4.324, 12.971, 3.822], [-8.647, 12.971, 3.822], [0.0, 8.647, 3.822], [-4.324, 8.647, 3.822], [0.0, 2.162, 5.35], [0.0, 6.486, 5.35], [-8.647, 10.809, 5.35], [-8.647, 15.133, 5.35], [-4.324, 6.486, 5.35], [-4.324, 10.809, 5.35], [-6.48, 15.092, 6.841], [2.168, 2.146, 6.828], [-2.164, 10.814, 6.922], [-6.48, 10.816, 6.894], [2.149, 6.476, 6.859], [-2.168, 6.525, 6.914], [-10.82, 12.945, 8.294], [2.206, 4.286, 8.336], [-2.168, 4.303, 8.401], [-6.417, 12.986, 8.426], [-6.485, 8.68, 8.475], [-2.233, 8.675, 8.528], [-8.671, 13.036, 9.775], [0.045, 3.997, 9.825], [-12.922, 12.933, 9.867], [0.02, 8.649, 9.971], [-8.607, 8.816, 10.058], [-4.403, 8.787, 10.162], [0.205, 6.244, 11.167], [-8.75, 15.108, 11.338], [-4.719, 6.493, 11.476], [-8.704, 11.062, 11.458], [0.162, 1.989, 11.518], [-4.666, 11.055, 11.734], [2.072, 5.71, 13.106], [-10.446, 15.112, 13.362], [-6.942, 11.73, 13.452], [-0.474, 5.73, 13.642], [-6.107, 14.043, 13.871], [-10.992, 12.807, 13.939], [-1.622, 3.607, 13.837], [0.115, 8.035, 14.078], [-7.696, 9.502, 14.078], [-3.136, 10.772, 14.126], [-4.555, 6.75, 14.129], [3.667, 4.227, 14.07], [-8.601, 13.532, 14.383], [0.925, 3.807, 14.4], [-2.191, 7.244, 14.74], [-5.421, 10.252, 14.881], [1.719, 6.175, 15.513], [-9.334, 11.261, 15.563], [0.398, 1.58, 15.61], [-8.017, 15.78, 15.609], [-2.826, 4.967, 15.661], [-1.535, 9.442, 15.714], [-4.744, 12.53, 15.681], [-6.09, 8.044, 15.726], [-10.305, 15.185, 16.117], [-7.087, 11.957, 16.136], [-0.519, 5.528, 16.257], [-3.794, 8.725, 16.271], [-4.394, 6.503, 17.038], [-7.67, 9.721, 16.948], [-10.879, 12.939, 16.83], [-1.141, 3.246, 16.83], [0.055, 7.792, 16.921], [-3.203, 10.953, 17.041], [-6.462, 14.178, 16.85], [3.25, 4.479, 16.875], [-2.152, 7.108, 17.785], [-5.45, 10.346, 17.767], [-8.681, 13.586, 17.711], [1.058, 3.867, 17.739], [-1.52, 9.354, 18.465], [-4.806, 12.611, 18.43], [-8.013, 15.846, 18.394], [1.752, 6.12, 18.44], [-2.807, 4.838, 18.461], [-6.086, 8.104, 18.46], [-9.353, 11.333, 18.393], [0.407, 1.596, 18.399], [-3.802, 8.722, 19.124], [-7.079, 11.984, 19.097], [-10.291, 15.213, 19.095], [-0.526, 5.476, 19.115], [-4.434, 6.46, 19.851], [-7.704, 9.713, 19.82], [-10.948, 12.944, 19.836], [-1.189, 3.205, 19.858], [-3.175, 10.988, 19.827], [-6.419, 14.248, 19.827], [3.337, 4.51, 19.85], [0.1, 7.74, 19.872], [-2.164, 7.083, 20.598], [-5.439, 10.361, 20.58], [-8.686, 13.611, 20.596], [1.075, 3.852, 20.624], [-6.076, 8.069, 21.24], [-9.307, 11.322, 21.234], [0.428, 1.571, 21.3], [-2.796, 4.8, 21.271], [-1.541, 9.374, 21.247], [-4.795, 12.634, 21.252], [-8.037, 15.891, 21.28], [1.711, 6.133, 21.308], [-3.802, 8.703, 21.874], [-7.064, 12.008, 21.919], [-10.286, 15.216, 21.993], [-0.561, 5.472, 22.004], [-3.232, 10.921, 22.739], [-6.43, 14.22, 22.741], [3.323, 4.445, 22.878], [0.044, 7.704, 22.815], [-4.462, 6.507, 22.744], [-7.591, 9.774, 22.682], [-10.882, 12.99, 22.843], [-1.19, 3.278, 22.859]]}, "structure_relaxed_in_r2scan": {"lattice_angstrom": [[4.324, 4.324, 0.0], [-12.971, 12.971, 0.0], [-3.349, 4.387, 41.35]], "species": ["Ge", "Ge", "Ge", "Ge", "V", "V", "V", "V", "V", "V", "V", "V", "Ge", "Ge", "Ge", "Ge", "V", "Ge", "Ge", "Ge", "Ge", "Ge", "Ge", "Ge", "V", "V", "V", "V", "Ge", "Te", "Te", "Te", "Te", "Te", "Te", "Zn", "Zn", "Zn", "Zn", "Zn", "Zn", "Te", "Te", "Te", "Te", "Te", "Te", "Zn", "Zn", "Zn", "Zn", "Zn", "Zn", "Te", "Te", "Te", "Te", "Te", "Te", "Zn", "Zn", "Zn", "Zn", "Zn", "Zn", "Te", "Te", "Te", "Te", "Te", "Te", "Zn", "Zn", "Zn", "Zn", "Zn", "Zn", "Te", "Te", "Te", "Te", "Te", "Te", "Zn", "Zn", "Zn", "Zn", "Zn", "Zn", "Te", "Te", "Te", "Te", "Te", "Te", "Zn", "Zn", "Zn", "Zn", "Zn", "Zn", "Te", "Te", "Te", "Te", "Te", "Te", "Zn", "Zn", "Zn", "Zn", "Zn", "Zn", "Te", "Te", "Te", "Te", "Te", "Te", "Zn", "Zn", "Zn", "Zn", "Zn", "Zn", "Te", "Te", "Te", "Te", "Te", "Te", "V", "V", "V", "V", "Ge", "Ge", "Ge", "Ge", "Ge", "Ge", "Ge", "Ge", "Ge", "Ge", "Ge", "Ge", "V", "V", "V", "V", "V", "V", "V", "V", "Ge", "Ge", "Ge", "Ge", "Ge", "Ge", "Ge", "Ge", "Ge", "Ge", "Ge", "Ge", "V", "V", "V", "V", "Ge", "Ge", "Ge", "Ge", "Ge", "Ge", "Ge", "Ge", "Ge", "Ge", "Ge", "Ge", "V", "V", "V", "V", "V", "V", "V", "V", "Ge", "Ge", "Ge", "Ge", "Ge", "Ge", "Ge", "Ge", "Ge", "Ge", "Ge", "Ge", "V", "V", "V", "V", "Ge", "Ge", "Ge", "Ge", "Ge", "Ge", "Ge", "Ge"], "cartesian_positions_angstrom": [[1.118, 2.682, -17.84], [-2.007, 5.951, -17.562], [-5.3, 9.237, -17.79], [-8.561, 12.45, -17.776], [-2.747, 3.672, -17.317], [1.711, 4.984, -17.384], [-1.414, 8.276, -17.357], [-9.123, 10.152, -17.201], [-5.863, 6.909, -17.279], [-7.984, 14.721, -17.17], [-4.664, 11.511, -17.194], [0.419, 0.48, -17.076], [-3.623, 7.554, -16.347], [-0.488, 4.452, -16.214], [-10.198, 14.07, -15.95], [-6.899, 10.734, -15.99], [0.105, 6.93, -15.763], [-2.912, 9.932, -15.703], [-10.568, 11.314, -15.586], [3.126, 3.567, -15.643], [-1.546, 2.146, -15.612], [-4.273, 5.13, -15.61], [-6.19, 13.088, -15.529], [-7.421, 8.253, -15.438], [0.887, 2.6, -15.158], [-5.103, 9.125, -15.042], [-8.512, 12.53, -14.941], [-12.062, 12.92, -14.65], [1.132, 4.959, -14.237], [-4.55, 6.803, -13.254], [-8.426, 14.921, -13.05], [-4.563, 10.798, -12.983], [-0.081, 7.063, -12.95], [-8.577, 10.888, -12.871], [0.166, 1.739, -12.765], [-2.401, 6.584, -11.646], [-2.324, 10.791, -11.586], [-10.501, 15.052, -11.417], [2.117, 6.505, -11.449], [-10.735, 10.762, -11.384], [-6.528, 10.835, -11.274], [-2.153, 4.422, -10.045], [-2.203, 8.662, -9.99], [2.17, 4.31, -9.973], [-6.512, 8.576, -9.923], [-10.748, 12.935, -9.847], [-6.447, 12.982, -9.793], [0.001, 8.649, -8.482], [-0.012, 4.355, -8.445], [-4.341, 8.619, -8.421], [-12.964, 13.013, -8.408], [-8.617, 12.969, -8.314], [-8.602, 8.612, -8.327], [-8.635, 10.792, -6.836], [-8.653, 15.172, -6.865], [-4.32, 6.458, -6.897], [-4.322, 10.758, -6.856], [-0.01, 2.202, -6.894], [0.005, 6.507, -6.911], [-2.162, 10.809, -5.35], [-6.486, 10.809, -5.35], [2.162, 6.486, -5.35], [-2.162, 6.486, -5.35], [-6.486, 15.133, -5.35], [2.162, 2.162, -5.35], [-6.486, 8.647, -3.822], [-6.486, 12.971, -3.822], [-2.162, 4.324, -3.822], [-2.162, 8.647, -3.822], [-10.809, 12.971, -3.822], [2.162, 4.324, -3.822], [0.0, 8.647, -2.293], [-4.324, 8.647, -2.293], [4.324, 4.324, -2.293], [0.0, 4.324, -2.293], [-4.324, 12.971, -2.293], [-8.647, 12.971, -2.293], [-4.324, 6.486, -0.764], [-4.324, 10.809, -0.764], [0.0, 2.162, -0.764], [0.0, 6.486, -0.764], [-8.647, 10.809, -0.764], [-8.647, 15.133, -0.764], [2.162, 6.486, 0.764], [-2.162, 6.486, 0.764], [-6.486, 15.133, 0.764], [2.162, 2.162, 0.764], [-2.162, 10.809, 0.764], [-6.486, 10.809, 0.764], [-2.162, 4.324, 2.293], [-2.162, 8.647, 2.293], [-10.809, 12.971, 2.293], [2.162, 4.324, 2.293], [-6.486, 8.647, 2.293], [-6.486, 12.971, 2.293], [4.324, 4.324, 3.822], [0.0, 4.324, 3.822], [-4.324, 12.971, 3.822], [-8.647, 12.971, 3.822], [0.0, 8.647, 3.822], [-4.324, 8.647, 3.822], [0.0, 2.162, 5.35], [0.0, 6.486, 5.35], [-8.647, 10.809, 5.35], [-8.647, 15.133, 5.35], [-4.324, 6.486, 5.35], [-4.324, 10.809, 5.35], [-6.479, 15.086, 6.836], [2.167, 2.133, 6.821], [-2.162, 10.814, 6.923], [-6.481, 10.812, 6.896], [2.148, 6.461, 6.847], [-2.168, 6.528, 6.904], [-10.828, 12.938, 8.287], [2.191, 4.275, 8.312], [-2.191, 4.296, 8.364], [-6.4, 12.987, 8.41], [-6.454, 8.675, 8.471], [-2.219, 8.668, 8.514], [-8.667, 13.058, 9.734], [0.016, 3.985, 9.766], [-12.943, 12.937, 9.852], [0.023, 8.624, 9.959], [-8.58, 8.804, 10.048], [-4.369, 8.793, 10.165], [0.152, 6.219, 11.16], [-8.754, 15.107, 11.323], [-4.67, 6.476, 11.466], [-8.634, 11.075, 11.418], [0.135, 2.002, 11.478], [-4.637, 11.036, 11.724], [2.081, 5.744, 13.093], [-10.427, 15.115, 13.364], [-6.964, 11.728, 13.449], [-0.442, 5.72, 13.643], [-6.102, 14.068, 13.824], [-10.99, 12.81, 13.945], [-1.486, 3.525, 14.028], [0.191, 8.013, 14.074], [-7.751, 9.534, 14.099], [-3.054, 10.821, 14.099], [-4.596, 6.688, 14.112], [3.724, 4.236, 14.004], [-8.601, 13.53, 14.381], [1.01, 3.82, 14.382], [-2.184, 7.249, 14.756], [-5.408, 10.261, 14.807], [1.715, 6.14, 15.582], [-9.355, 11.29, 15.604], [0.378, 1.628, 15.59], [-8.027, 15.771, 15.617], [-2.829, 4.966, 15.703], [-1.515, 9.422, 15.736], [-4.756, 12.534, 15.686], [-6.101, 8.059, 15.708], [-10.318, 15.195, 16.188], [-7.09, 11.958, 16.171], [-0.521, 5.508, 16.302], [-3.798, 8.726, 16.311], [-4.419, 6.516, 17.058], [-7.685, 9.731, 16.966], [-10.916, 12.956, 16.868], [-1.157, 3.243, 16.919], [0.073, 7.769, 16.956], [-3.204, 10.957, 17.028], [-6.463, 14.18, 16.886], [3.269, 4.48, 16.882], [-2.162, 7.104, 17.79], [-5.45, 10.359, 17.792], [-8.693, 13.601, 17.724], [1.059, 3.87, 17.769], [-1.532, 9.364, 18.478], [-4.815, 12.628, 18.458], [-8.013, 15.861, 18.432], [1.74, 6.126, 18.473], [-2.817, 4.837, 18.483], [-6.086, 8.098, 18.465], [-9.358, 11.329, 18.412], [0.399, 1.584, 18.437], [-3.81, 8.732, 19.132], [-7.092, 11.993, 19.102], [-10.295, 15.219, 19.079], [-0.536, 5.475, 19.127], [-4.431, 6.47, 19.882], [-7.713, 9.72, 19.852], [-10.939, 12.962, 19.861], [-1.181, 3.216, 19.883], [-3.185, 10.991, 19.868], [-6.43, 14.25, 19.87], [3.325, 4.501, 19.892], [0.096, 7.728, 19.886], [-2.169, 7.092, 20.65], [-5.458, 10.373, 20.623], [-8.689, 13.622, 20.671], [1.07, 3.858, 20.694], [-6.09, 8.086, 21.288], [-9.319, 11.33, 21.27], [0.411, 1.583, 21.34], [-2.814, 4.809, 21.297], [-1.525, 9.378, 21.298], [-4.787, 12.633, 21.31], [-8.027, 15.902, 21.318], [1.729, 6.143, 21.346], [-3.799, 8.71, 21.884], [-7.074, 12.014, 21.975], [-10.291, 15.223, 22.042], [-0.562, 5.474, 22.016], [-3.252, 10.941, 22.764], [-6.424, 14.243, 22.78], [3.302, 4.481, 22.892], [0.042, 7.708, 22.85], [-4.463, 6.526, 22.789], [-7.583, 9.779, 22.748], [-10.882, 12.987, 22.87], [-1.217, 3.286, 22.936]]}}], "notes_on_the_results": {"notes": ["in cells 1, 2 and 3 the two interfaces together are rich in the semiconductor's anions, as the search could choose among a face's endings and add atoms; a real contact with fewer to draw on could have another barrier", "the chemical potentials given are in the middle of the range that the two crystals allow; the search could add or remove atoms at those, as if from a reservoir, and the interface energy includes what that gained; had the two crystals been their only source, with pure elements left over, the same cells would give about 1.3 J/m², or less if those elements reacted in turn", "the calculated gap is 0.2 to 0.4 eV narrower than the measured one"]}, "run_times": ["structure search with the learned potential PET-MAD, 4 runs (199 to 218 atoms): 944 to 1,521 s each on 16 vCPUs (AMD EPYC).", "r²SCAN relaxation in our DFT code, 3 runs (199 to 215 atoms): 356 to 674 s each on 60 vCPUs (AMD EPYC).", "r²SCAN single point in our DFT code (201 atoms): 611 s on 60 vCPUs (AMD EPYC).", "r²SCAN single point in our DFT code, 2 runs (199 to 215 atoms): 215 to 374 s each on 60 vCPUs (AMD EPYC)."]}